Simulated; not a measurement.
{"formula": "TbFe3(BO3)4", "space_group": "R32", "property": "surface energy and band edges", "of": {"face": "(1 0 -1 1)", "terminations": ["2 O, with Fe at 0.50 Å beneath it as cut", "O, with O at 0.62 Å and B at 0.86 Å beneath it as cut"]}, "method": {"name": "r²SCAN+U (U = 2.5 eV on Fe) on a slab, with HSE06 for the band edges that are marked so", "program": "our DFT code", "known_error": "Magnets with a gap are untested, and on ten faces of other crystals ionisation energies were on average 0.8 eV too low in r²SCAN and 0.4 eV off in HSE06, and up to 1.7 and 1.1 too low. No slab in those tests had a U."}, "notes": ["The slab was started in the crystal's magnetic order, and no other was tried at the face.", "The band edges are the crystal's own, and leave out the face's states in the gap, which either side may hold.", "The moments are sizes, for each element's outermost atoms, however deep those lie. Each is within a sphere whose radius is about 0.4 of its atom's shortest bond, so a change in that bond at the face changes the value by that alone.", "The cut breaks 8.4 Fe–O (1.98 to 2.04 Å) and 2.8 Tb–O (2.35 Å) bonds per nm², for the two new faces together.", "The slab's two sides differ, so its energy and stress are their means, and any pair of numbers is in the order of the terminations.", "With a U, the d or f electrons at a face may have several states, and no other was sought.", "The band edges leave out the 4f levels of Tb, which may really lie in the gap and set the ionisation energy or the affinity.", "The slab is bare and stoichiometric. A learned potential (PET-OMat) chose its cut and starting positions, from which r²SCAN+U relaxed it, with its middle held. A reconstruction may have been missed.", "The remaining notes are on the crystal's structure and ground state.", "Tb is calculated as trivalent, with its 4f electrons held in the core, so their moment and levels are left out. Its PAW file is pslibrary's, regenerated with an added f projector that was set by agreement with VASP.", "Tb's filled 4f level can really lie above the anions' bands, and narrow the gap greatly.", "In our tests on oxides, the gap in r²SCAN with a U missed measured ones by 0.5 eV on average, and was about as often too wide as too narrow.", "r²SCAN+U can choose the wrong magnetic order, or give one to a crystal that really has none."], "values": {"mean_surface_energy_J_per_m2": 0.87, "ionisation_energy_eV": [7.54, 7.28], "electron_affinity_eV": [4.85, 4.59], "ionisation_energy_hse06_eV": [8.35, 8.1], "electron_affinity_hse06_eV": [4.57, 4.32], "filled_surface_states_above_valence_top_eV": 0.84, "mean_tensile_surface_stress_averaged_over_directions_N_per_m": 2.3, "outer_atoms_move_out_from_slab_middle_A": [{"O": -0.06}, {"O": -0.04}], "moment_within_spheres_of_topmost_atoms_μB": [{"Fe": 3.87}, {"Fe": 3.94}], "their_moment_within_spheres_in_the_crystal_μB": [{"Fe": 4.04}, {"Fe": 4.04}]}, "structure": {"cell": {"a": 9.56, "c": 7.58}, "sites": [["Tb", "3a", 0, 0, 0], ["Fe", "9d", 0.4518, 0, 0], ["B", "3b", 0, 0, 0.5], ["B", "9e", 0.5504, 0, 0.5], ["O", "9e", 0.1438, 0, 0.5], ["O", "9e", 0.4069, 0, 0.5], ["O", "18f", 0.0231, 0.8133, 0.1812]], "relaxed_in": "r²SCAN+U (U = 2.5 eV on Fe)", "starting_structure": "a calculated one from the Materials Project", "slab": {"atoms": 120, "thickness_A": 16.8, "surface_cell": {"a": 7.48, "b": 9.56, "gamma": 90.0}}}, "ground_state": {"method": "r²SCAN+U", "program": "our DFT code", "energy_above_hull_meV_per_atom": 19, "magnetic_order_without_4f_moments": "antiferromagnetic"}, "run_times": {"this_property": ["The learned potential PET-OMat, first guess at the structure, which DFT may not use (40 atoms): 14 s on 4 vCPUs (AMD EPYC).", "The learned potential PET-OMat, screening and relaxations of candidate slabs, 5 runs: from 8 s (at most 96 atoms) to 15 min (at most 200 atoms, 9 faces) on 16 vCPUs, summing to 28 min.", "Our DFT code, r²SCAN+U single point, 19 runs (spin-polarised): from 43 s (80 atoms, 4 k-points, cell with vacuum) to 18 min (320 atoms, 4 k-points, cell with vacuum) on 16 vCPUs (Intel Xeon), summing to 1.7 h.", "Our DFT code, r²SCAN+U relaxation in a fixed cell, 6 runs (spin-polarised, cell with vacuum): from 3.4 min (80 atoms, 6 k-points, 7 steps) to 16 min (200 atoms, 4 k-points, 6 steps) on 16 vCPUs (Intel Xeon), summing to 51 min.", "Our DFT code, r²SCAN+U relaxation in a fixed cell, 2 runs (320 atoms, 4 k-points, spin-polarised, cell with vacuum): 12 min (6 steps) and 16 min (7 steps) on 32 vCPUs (Intel Xeon).", "Our DFT code, r²SCAN+U single point with band energies, 4 runs (spin-polarised): from 21 s (40 atoms, 3×3×3 k-mesh, bands at 1 k-point) to 56 min (320 atoms, 4 k-points, bands at 14 k-points, cell with vacuum) on 16 vCPUs (Intel Xeon), summing to 86 min.", "Our DFT code, r²SCAN+U single point with band energies (320 atoms, 4 k-points, bands at 14 k-points, spin-polarised, cell with vacuum): 35 min on 32 vCPUs (Intel Xeon).", "Our DFT code, HSE06 single point with band energies (40 atoms, 3×3×3 k-mesh, bands at 3 k-points, spin-polarised): 9.1 min on 16 vCPUs (AMD EPYC).", "Our DFT code, HSE06 single point, 4 runs (spin-polarised, cell with vacuum): from 56 min (200 atoms, 1 k-point) to 1.7 h (80 atoms, 4 k-points) on 32 vCPUs (Intel Xeon), summing to 5.0 h.", "Together these used 267 vCPU-hours.", "These runs were for 4 cuts of its faces together."]}}